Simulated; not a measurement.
{"formula": "LiTlBr4", "space_group": "I-4", "property": "Bader charges", "method": {"name": "r²SCAN+rVV10, with Bader's analysis of the density", "program": "our DFT code", "known_error": "In our tests on over 100 crystals, our DFT code's and VASP's mean charges of an element differed by 0.01 e in the median, and by about 0.3 e at most, in perchlorates, where our DFT code's match a calculation with all the electrons."}, "notes": ["A Bader charge is not an oxidation state: in a salt it's usually smaller, and in an alloy it also counts how the atoms share the space.", "Our own script averages the atoms' charges, and gives any maximum of the density on a bond between two like atoms of a non-metal or metalloid to those atoms.", "The values leave out spin–orbit coupling.", "The remaining notes are on the crystal's structure and ground state.", "The gap of a halide in r²SCAN+rVV10 is typically 25 to 35% too narrow, by our tests.", "With spin–orbit coupling a gap in r²SCAN+rVV10 is usually too narrow, so it needn't be nearer the real one than the gap without."], "structure": {"cell": {"a": 5.722, "c": 11.48}, "sites": [["Li", "2a", 0, 0, 0], ["Tl", "2c", 0, 0.5, 0.25], ["Br", "8g", 0.2712, 0.2455, 0.1196]], "relaxed_in": "r²SCAN+rVV10", "starting_structure": "a calculated one from the Alexandria database"}, "values": {"mean_charges_e": {"Li": 0.89, "Tl": 1.09, "Br": -0.49}, "mean_basin_volumes_Å3": {"Li": 3.8, "Tl": 24.4, "Br": 39.9}}, "ground_state": {"method": "r²SCAN+rVV10", "program": "our DFT code", "energy_above_hull_meV_per_atom": 25, "magnetic_order": "none"}, "notes_on_the_results": {"notes": ["The remaining notes are on the crystal's structure and ground state.", "Another structure of this formula, one built by analogy with a form of LiGaBr₄, in space group P2_1/c, lies 6 meV per atom below the crystal."]}, "run_times": {"this_property": ["Our DFT code, r²SCAN+rVV10 single point with Bader charges (6 atoms, 200 k-points): 21 s on 4 vCPUs (Intel Xeon)."]}}